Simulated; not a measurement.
{"formula": "Cr3Si", "space_group": "Pm-3n", "property": "the elastic constants, and the bulk, shear and Young's moduli", "method": {"name": "small strains, starting from the crystal as relaxed in r²SCAN+D4", "program": "our DFT code", "run_in": "r²SCAN+D4", "as_run": ["Our DFT code strained the relaxed crystal, in r²SCAN+D4."], "in_general": "The cell is strained slightly along each independent direction, its atoms are relaxed, and the elastic constants are read from the stresses, in the ground state's own method and magnetic order. The moduli are Hill's means for a dense polycrystal at 0 K. They say how a perfect crystal gives at first, and nothing of when it yields or breaks. Our DFT code, VASP or ABINIT gives the forces and stresses, and our own scripts fit the constants to them. Outside our DFT code they also relax the atoms, and they correct VASP's stress for its cutoff."}, "notes": ["Our DFT code strained the relaxed crystal, in r²SCAN+D4."], "caution": "Some of these results are doubtful; see the notes after them.", "values": {"bulk_modulus_in_GPa": 161, "shear_modulus_in_GPa": 166, "Young's_modulus_in_GPa": 372}, "structure": {"cell": {"a": 4.488}, "sites": [["Cr", "6c", 0.25, 0, 0.5], ["Si", "2a", 0, 0, 0]], "relaxed_in": "r²SCAN+D4", "starting_structure": "a measured one from the Crystallography Open Database"}, "notes_on_the_results": {"notes": ["Elastic constants in GPa (atoms relaxed under strains of about 2%, averaged over magnetic domains): C₁₁ = 411, C₁₂ = 36.6, C₄₄ = 154.", "A polycrystal, by Hill's mean: bulk modulus 161 GPa, shear modulus 166 GPa, Young's modulus 372 GPa, Poisson's ratio 0.12.", "The constants are rough, as the moments change abruptly under strain.", "A scan of these strained cells with the program dftd4 found no sharp step in D4."], "on_the_method": {"caveats": ["The constants are rough, as the moments change abruptly under strain."]}}, "run_times": {"this_calculation": ["Our DFT code, r²SCAN+D4 relaxation in a fixed cell for the elastic constants, 7 runs (8 atoms, 15×15×15 k-mesh, spin-polarised): from 5.2 min (3 steps) to 17 min (4 steps) on 16 vCPUs, summing to 87 min.", "dftd4, D4 dispersion coefficients under strain (8 atoms): 1 s on 4 vCPUs (AMD EPYC).", "Together these used 23 vCPU-hours."]}}